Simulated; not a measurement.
{"formula": "CaY2Si6", "space_group": "P6/mmm", "property": "electric field gradients and quadrupole couplings", "method": {"name": "r²SCAN", "program": "dft", "known_error": "In our tests on 74 crystals, 83 quadrupole couplings of various elements lay typically 10% from the measured ones, and within 25% four times in five, though small ones can be far off."}, "notes": ["The gradients are for atoms at rest. Vzz is the tensor's principal value of largest size. A coupling is the size of eQVzz/h, for the isotope's tabulated quadrupole moment Q (Stone, IAEA, INDC(NDS)-0833, 2021)."], "caution": "Some of these results are doubtful; see the notes after them.", "structure": {"cell": {"a": 7.052, "c": 4.056}, "sites": [["Ca", "1a", 0, 0, 0], ["Y", "2c", "1/3", "2/3", 0], ["Si", "6k", 0.335, 0, 0.5]], "relaxed_in": "r²SCAN", "starting_structure": "a calculated one from the Alexandria database"}, "values": {"sites": {"Ca": {"Vzz_1e21_V_per_m2": -0.31, "asymmetry": 0.0, "Vzz_axis": "along c", "isotope": "43Ca", "quadrupole_coupling_size_MHz": 0.304, "highest_NQR_line_MHz": 0.065}, "Y": {"Vzz_1e21_V_per_m2": -1.92, "asymmetry": 0.0}, "Si": {"Vzz_1e21_V_per_m2": -1.93, "asymmetry": 0.17}}}, "ground_state": {"method": "r²SCAN", "program": "dft", "energy_above_hull_meV_per_atom": 93, "magnetic_order": "none"}, "notes_on_the_results": {"notes": ["At Y and Si, a coarser mesh of k-points may change the gradient by up to a quarter, or by 0.04 × 10²¹ V/m² where it is small."]}, "run_times": {"this_property": ["r²SCAN single point with electric field gradients (9 atoms, 2,880 k-points): 11 s on 16 vCPUs (Intel Xeon).", "r²SCAN single point with electric field gradients (9 atoms, 1,296 k-points): 12 s on 4 vCPUs (AMD EPYC).", "Together these used 3.7 vCPU-minutes."]}}